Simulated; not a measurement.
{"formula": "Gd", "space_group": "R-3m", "property": "Bader charges", "method": {"name": "r²SCAN, with Bader's analysis of the density", "program": "our DFT code", "known_error": "In our tests on over 100 crystals, our DFT code's and VASP's mean charges of an element differed by 0.01 e in the median, and by about 0.3 e at most, in perchlorates, where our DFT code's match a calculation with all the electrons."}, "notes": ["Sites are numbered by element in the order of the structure's list, and are given only where an element's atoms differ by 0.05 e or more.", "A Bader charge is not an oxidation state: in a salt it's usually smaller, and in an alloy it also counts how the atoms share the space.", "Our own script averages the atoms' charges, and gives any maximum of the density on a bond between two like atoms of a non-metal or metalloid to those atoms.", "Electrons between the atoms, as in an electride, count as an atom's unless the density has a maximum there.", "The remaining notes are on the crystal's structure and ground state.", "A real form can lie above another if it is made at high pressure or temperature. DFT can also misrank two forms, as r²SCAN puts rutile above anatase, and hcp Co above bcc.", "r²SCAN can choose the wrong magnetic order in a metal."], "caution": "The crystal's structure or ground state is in some doubt; see the notes after the results.", "structure": {"cell": {"a": 3.665, "c": 26.536}, "sites": [["Gd", "3a", 0, 0, 0], ["Gd", "6c", 0, 0, 0.2231]], "relaxed_in": "r²SCAN", "starting_structure": "a calculated one from the Materials Project"}, "values": {"mean_charges_e": {"Gd": 0.0}, "charges_of_unlike_sites_e": {"Gd1": 0.2, "Gd2": -0.1}, "mean_basin_volumes_Å3": {"Gd": 34.3}}, "ground_state": {"method": "r²SCAN", "program": "our DFT code", "energy_above_hull_meV_per_atom": 21, "magnetic_order": "antiferromagnetic"}, "notes_on_the_results": {"notes": ["The remaining notes are on the crystal's structure and ground state.", "Another structure of this formula, a measured one (COD 9010991) in space group P6_3/mmc, lies 21 meV per atom below the crystal.", "A non-collinear magnetic order, of which none was calculated, is likely to be lower."]}, "run_times": {"this_property": ["Our DFT code, r²SCAN single point with Bader charges (6 atoms, 1,352 k-points, spin-polarised): 69 s on 16 vCPUs (AMD EPYC)."]}}